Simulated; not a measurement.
{"formula": "La3Ni3Si7", "space_group": "Amm2", "property": "surface energy and work function", "of": {"face": "(0 1 1)", "terminations": ["half a plane of La, with Si at 0.38 Å, Ni at 0.55 Å, Si at 0.91 Å, La at 1.28 Å, Si at 1.66 Å and Si at 1.89 Å beneath it as cut", "half a plane of La, with Si at 0.38 Å, Ni at 0.54 Å, Si at 0.91 Å, La at 1.30 Å, Si at 1.66 Å and Ni at 1.84 Å beneath it as cut"]}, "method": {"name": "r²SCAN on a slab", "program": "dft", "known_error": "In our r²SCAN tests, work functions were 0.2 eV too low on average and up to 0.7 (37 faces of 16 crystals), and five elements' mean surface energies within 21% of measurement; compounds' are untested."}, "notes": ["The slab has no spin, so any moment that Ni would take up at the face is left out.", "The surface stress is rough: in our test on one face of a metal, it went from 0.8 to 1.9 N/m with the mesh and the thickness.", "The cut leaves half of one plane on each side, and a face that ends in a whole plane can have very different values.", "The cut breaks 21.5 La–Si (3.11 to 3.23 Å), 10.7 La–Ni (3.21 to 3.27 Å), 5.4 Ni–Si (2.30 to 2.34 Å) and 3.6 Si–Si (2.48 to 2.53 Å) bonds per nm², for the two new faces together.", "The slab's two sides differ, so its energy and stress are their means, and any pair of numbers is in the order of the terminations.", "The slab is bare and stoichiometric. A learned potential (PET-OMat) chose its cut and starting positions, from which r²SCAN relaxed it, with its middle held. A reconstruction may have been missed, and no other thickness was tried."], "structure": {"cell": {"a": 4.221, "b": 4.129, "c": 26.175}, "sites": [["La", "2a", 0, 0, 0], ["La", "2a", 0, 0, 0.3672], ["La", "2b", 0.5, 0, 0.682], ["Ni", "2a", 0, 0, 0.1321], ["Ni", "2b", 0.5, 0, 0.548], ["Ni", "2b", 0.5, 0, 0.8135], ["Si", "2a", 0, 0, 0.2192], ["Si", "2a", 0, 0, 0.5899], ["Si", "2a", 0, 0, 0.7753], ["Si", "2b", 0.5, 0, 0.0902], ["Si", "2b", 0.5, 0, 0.2748], ["Si", "2b", 0.5, 0, 0.4581], ["Si", "2b", 0.5, 0, 0.9059]], "relaxed_in": "r²SCAN", "starting_structure": "a calculated one from the Materials Project", "slab": {"atoms": 78, "thickness_A": 12.2, "surface_cell": {"a": 8.44, "b": 13.25, "gamma": 90.0}}}, "values": {"mean_surface_energy_J_per_m2": 1.37, "work_function_eV": [3.35, 3.4], "mean_tensile_surface_stress_averaged_over_directions_N_per_m": 1.7, "outer_atoms_move_out_from_slab_middle_A": [{"La": -0.15}, {"La": -0.15}]}, "ground_state": {"method": "r²SCAN", "program": "dft", "energy_above_hull_meV_per_atom": 0, "magnetic_order": "none"}, "notes_on_the_results": {"notes": ["Another cut of this face gives 1.4 J/m², as the mean of its two sides."]}, "run_times": {"this_property": ["The learned potential PET-OMat, first guess at the structure, which DFT may not use (13 atoms): 8 s on 4 vCPUs (AMD EPYC).", "The learned potential PET-OMat, screening and relaxations of candidate slabs, 4 runs (at most 112 atoms): from 26 s (1 face) to 3.5 min (16 faces) on 16 vCPUs, summing to 5.7 min.", "r²SCAN relaxation in a fixed cell, 5 runs (cell with vacuum): from 19 s (13 atoms, 81 k-points, 4 steps) to 2.6 min (78 atoms, 15 k-points, 6 steps) on 16 vCPUs (Intel Xeon), summing to 5.7 min.", "r²SCAN single point, 8 runs: from 20 s (13 atoms, 910 k-points) to 3.2 min (78 atoms, 35 k-points, cell with vacuum) on 16 vCPUs, summing to 11 min.", "r²SCAN single point, 2 runs: 4.2 min (13 atoms, 1,120 k-points) and 5.2 min (26 atoms, 560 k-points) on 4 vCPUs (Intel Xeon).", "Together these used 6.6 vCPU-hours.", "These runs were for 5 cuts of its faces together."]}}